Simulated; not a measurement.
{"formula": "Mn3GeC", "space_group": "Pm-3m", "property": "plasma frequency and Fermi velocity", "method": {"name": "r²SCAN", "program": "The DFT code and BoltzTraP2 26.3.1", "known_error": "In our tests on 28 metals, its plasma frequencies missed the measured ones by 13% in the median and were mostly too high, most of all in the magnets Fe and FeSn, at 1.7 and 2.6 times the measured."}, "notes": ["BoltzTraP2 interpolated the bands from 489 irreducible k-points. The sums over the Fermi surface are at 300 K, without spin–orbit coupling, averaged over magnetic domains. The plasma frequency is Drude's, unscreened. All electrons are taken to have one mean free path λ, which isn't calculated. Correlations that make electrons heavier are left out.", "These are the figures of the magnetic order that is given, and can change much with that order.", "The remaining notes are on the crystal's structure and ground state.", "A real form can lie above another if it is made at high pressure or temperature. DFT can also misrank two forms, as r²SCAN puts rutile above anatase, and hcp Co above bcc.", "r²SCAN can give a metal moments that are too large, or that the real one lacks, and can choose the wrong order."], "caution": "The crystal's structure or ground state is in some doubt; see the notes after the results.", "values": {"plasma_frequency_eV": 2.81, "rms_fermi_velocity_1e5_m_per_s": 2.47, "resistivity_times_mean_free_path_1e-16_ohm_m2": 17.1}, "structure": {"cell": {"a": 3.998}, "sites": [["Mn", "3c", 0, 0.5, 0.5], ["Ge", "1a", 0, 0, 0], ["C", "1b", 0.5, 0.5, 0.5]], "relaxed_in": "r²SCAN", "starting_structure": "a calculated one from the Materials Project"}, "ground_state": {"method": "r²SCAN", "program": "dft", "energy_above_hull_meV_per_atom": 53, "magnetic_order": "antiferromagnetic"}, "notes_on_the_results": {"notes": ["The remaining notes are on the crystal's structure and ground state.", "The crystal lies 53 meV per atom above another structure of this formula, one built by analogy with a form of V₃GeC, in space group Cmcm.", "In its magnetic order, a distortion strains the crystal by up to 2.9%, which is averaged out in the structure that is given."]}, "run_times": {"this_property": ["r²SCAN single point with band energies, 5 runs (10 atoms, 9×9×9 k-mesh, spin-polarised): from 9 s (bands at 85 k-points) to 23 s (bands at 489 k-points) on 16 vCPUs (AMD EPYC), summing to 88 s.", "BoltzTraP2, band interpolation and Boltzmann transport, 3 runs (10 atoms, 8 bands): from 5 s (85 irreducible k-points) to 5 s (489 irreducible k-points) on 4 vCPUs, summing to 15 s.", "Together these used 24 vCPU-minutes."]}}